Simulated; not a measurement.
{"formula": "LaCo2P2", "space_group": "I4/mmm", "property": "phonon spectrum", "method": {"name": "harmonic phonons by finite displacements in r²SCAN", "program": "The DFT code for the forces and phonopy 4.13 for the interpolation, with our own scripts for the force constants and sums", "known_error": "In our tests on crystals that r²SCAN makes magnetic metals, the highest optical frequency at Γ, without any longitudinal shift, was typically 4% from the measured one and at worst 19% (12 crystals), but it gave a stable ferromagnet (hcp Co) a large imaginary mode in two programs."}, "notes": ["The force constants are from frozen waves at 9 distinct wavevectors, on a superlattice that is at least 10 Å across.", "The electrons are smeared by 0.15 eV, which weakens any anomaly that comes from the Fermi surface.", "The sums over the modes are given whether or not the crystal survives to each temperature, and leave out anharmonicity, thermal expansion, the electrons' part and the spins' part.", "The k-points can move a metal's low modes far: in our tests a denser mesh raised one by half in one metal, and made a large imaginary one real in another.", "The spectrum is that of this magnetic state, and weak moments that the real metal lacks could hide an instability.", "An instability that the Fermi surface causes between the calculated wavevectors could be missed, as could a weak one to a uniform strain.", "The Debye temperature is that of a Debye spectrum with the same mean frequency, and can lie far from the usual one, which rests on the sound waves.", "The dispersion's lines are in the reciprocal axes of the conventional cell, and run from Γ up to the wave that doubles the primitive cell. A point with * is interpolated, which is least sure for the lowest branches, and can make a real mode imaginary.", "Wavevectors q are in the reciprocal axes of the conventional cell.", "The remaining notes are on the crystal's structure and ground state.", "r²SCAN can give a metal moments that are too large, or that the real one lacks, and can choose the wrong order."], "caution": "The crystal's structure or ground state is in some doubt; see the notes after the results.", "structure": {"cell": {"a": 3.806, "c": 11.009}, "sites": [["La", "2a", 0, 0, 0], ["Co", "4d", 0, 0.5, 0.25], ["P", "4e", 0, 0, 0.3503]], "relaxed_in": "r²SCAN", "starting_structure": "a calculated one from the Materials Project"}, "values": {"has_imaginary_modes": false, "highest_frequency_cm-1": 386, "optical_frequencies_at_gamma_cm-1": [116, 116, 138, 197, 197, 215, 321, 361, 361, 373, 375, 375], "frequencies_at_zone_boundary_cm-1": {"q = (0, 0, 1)": [83, 83, 90, 90, 92, 120, 204, 204, 214, 333, 353, 362, 362, 377, 377], "q = (1/2, 0, 1/2)": [88, 98, 106, 128, 144, 153, 153, 220, 222, 313, 336, 364, 365, 366, 373], "q = (1/2, 1/2, 0)": [103, 110, 120, 127, 135, 189, 212, 226, 228, 337, 352, 365, 366, 385, 386]}, "dispersion_cm-1": {"(ζ, 0, 0)": {"ζ = 0": [0, 0, 0, 116, 116, 138, 197, 197, 215, 321, 361, 361, 373, 375, 375], "ζ = 1/4*": [57, 58, 110, 119, 130, 136, 184, 207, 215, 321, 351, 362, 365, 368, 371], "ζ = 1/2": [88, 97, 110, 125, 144, 152, 153, 220, 222, 313, 337, 363, 364, 365, 373], "ζ = 3/4*": [82, 84, 88, 98, 135, 137, 192, 209, 222, 320, 347, 362, 363, 372, 375], "ζ = 1": [83, 83, 90, 90, 92, 120, 204, 204, 214, 333, 353, 362, 362, 377, 377]}, "(ζ, ζ, 0)": {"ζ = 0": [0, 0, 0, 116, 116, 138, 197, 197, 215, 321, 361, 361, 373, 375, 375], "ζ = 1/8*": [39, 58, 77, 121, 122, 134, 200, 201, 210, 322, 361, 362, 363, 371, 373], "ζ = 1/4*": [74, 100, 110, 124, 133, 164, 205, 206, 210, 324, 340, 363, 370, 370, 372], "ζ = 3/8*": [99, 115, 115, 121, 132, 198, 203, 218, 222, 331, 341, 364, 368, 379, 382], "ζ = 1/2": [103, 110, 120, 127, 135, 189, 212, 226, 228, 337, 352, 365, 366, 385, 386]}, "(0, 0, ζ)": {"ζ = 0": [0, 0, 0, 116, 116, 138, 197, 197, 215, 321, 361, 361, 373, 375, 375], "ζ = 1/4*": [25, 25, 35, 114, 114, 137, 198, 198, 215, 325, 361, 361, 372, 375, 375], "ζ = 1/2": [49, 49, 64, 108, 108, 133, 199, 199, 215, 333, 361, 361, 365, 376, 376], "ζ = 3/4*": [70, 70, 84, 100, 100, 125, 202, 202, 215, 335, 357, 362, 362, 377, 377], "ζ = 1": [83, 83, 90, 90, 92, 120, 204, 204, 214, 333, 353, 362, 362, 377, 377]}}, "density_of_states": {"bin_width_cm-1": 20, "percent_of_modes": [0, 0, 1, 3, 8, 10, 12, 3, 2, 4, 11, 5, 0, 0, 0, 3, 6, 4, 26, 1]}, "mean_frequency_cm-1": 231, "mean_frequency_by_element_cm-1": {"La": 105, "Co": 214, "P": 310}, "debye_temperature_of_the_mean_frequency_K": 442, "widest_gap_cm-1": 83, "branch_groups": [{"branches": 9, "range_cm-1": [0, 229], "kinetic_energy_percent": {"Co": 51, "La": 33, "P": 16}}, {"branches": 6, "range_cm-1": [312, 386], "kinetic_energy_percent": {"P": 76, "Co": 24}}], "zero_point_energy_meV_per_atom": 42.9, "vibrational_free_energy_meV_per_atom": {"50 K": 43, "100 K": 40, "200 K": 26, "298 K": 2, "600 K": -111, "1000 K": -320}, "vibrational_entropy_J_per_K_mol_atoms": {"50 K": 2.2, "100 K": 7.9, "200 K": 18.9, "298 K": 27.3, "600 K": 43.6, "1000 K": 56.1}, "isochoric_heat_capacity_J_per_K_mol_atoms": {"50 K": 5.0, "100 K": 12.0, "200 K": 19.5, "298 K": 22.1, "600 K": 24.2, "1000 K": 24.7}, "isochoric_specific_heat_at_298_K_J_per_g_K": 0.347, "mean_on_site_force_constant_N_per_m": {"La": 96, "Co": 186, "P": 191}, "rms_displacement_along_one_axis_at_298_K_Å": {"La": 0.078, "Co": 0.074, "P": 0.075}, "rms_displacement_along_one_axis_at_0_K_Å": {"La": 0.035, "Co": 0.041, "P": 0.046}, "rms_displacement_by_axis_at_298_K_Å": {"La": {"c": 0.083, "perpendicular to c": 0.075}, "Co": {"c": 0.088, "perpendicular to c": 0.066}, "P": {"c": 0.081, "perpendicular to c": 0.071}}}, "measured": ["Measured: highest zone-centre phonon 347.6 cm⁻¹ (single crystal, Raman)."], "ground_state": {"method": "r²SCAN", "program": "dft", "energy_above_hull_meV_per_atom": 0, "magnetic_order": "antiferromagnetic", "kind_of_order_is_decided_in_this_method": false}, "notes_on_the_results": {"notes": ["The zone's boundary is listed only where a wave doubles the cell. The softest mode there has 69% of its kinetic energy on Co and 31% on P, and moves the atoms mostly perpendicular to c.", "The forces are those of its calculated antiferromagnetic order at 0 K.", "The remaining notes are on the crystal's structure and ground state.", "Learned potentials relaxed some other structures of this formula and put them higher, and DFT didn't calculate them, so one may still be lower.", "The magnetic order is undecided, since the lowest states are too close to rank with confidence."]}, "run_times": {"this_property": ["r²SCAN single point, 25 runs (spin-polarised): from 15 s (10 atoms, 1,024 k-points) to 4.3 min (20 atoms, 512 k-points) on 16 vCPUs (AMD EPYC), summing to 55 min.", "r²SCAN single point, 10 runs (40 atoms, 256 k-points, spin-polarised): 3.8 to 5.7 min each on 32 vCPUs (AMD EPYC), summing to 49 min.", "phonopy, phonon spectrum and thermal properties from given force constants (5 atoms): 2 s on 4 vCPUs (AMD EPYC).", "phonopy, phonon density of states from given force constants (5 atoms): 2 s on 4 vCPUs (AMD EPYC).", "phonopy, phonon dispersion from given force constants (5 atoms): 2 s on 4 vCPUs (AMD EPYC).", "Together these used 41 vCPU-hours."]}}